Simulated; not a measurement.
{"formula": "ScMgHf2", "space_group": "P4mm", "property": "magnetic moments under pressure", "method": {"name": "r²SCAN, from cells of slightly less and more volume with the shape and atoms relaxed, at 0 K", "program": "dft", "known_error": "In our tests of r²SCAN on three strongly magnetic metals, the net moment's fall with pressure was within 12% of the measured one in two of them, but three times too small in YFe₂, and in 29 crystals whose d ln m/d ln V was 1 or more, another meta-GGA found no magnetic order in half, and typically differed by a factor of two in the rest."}, "notes": ["The values leave out spin–orbit coupling.", "The remaining notes are on the crystal's structure and ground state.", "r²SCAN can give a metal moments that are too large, or that the real one lacks, and can choose the wrong order."], "structure": {"cell": {"a": 3.172, "c": 9.103}, "sites": [["Sc", "1a", 0, 0, 0], ["Mg", "1b", 0.5, 0.5, 0.2581], ["Hf", "1a", 0, 0, 0.5121], ["Hf", "1b", 0.5, 0.5, 0.7452]], "relaxed_in": "r²SCAN", "starting_structure": "a calculated one from the Alexandria database"}, "values": {"log_moment_slope_with_log_volume": 1.69, "hydrostatic_bulk_modulus_GPa": 69.4}, "ground_state": {"method": "r²SCAN", "program": "dft", "energy_above_hull_meV_per_atom": 44, "magnetic_order": "antiferromagnetic"}, "notes_on_the_results": {"notes": ["With 2% less and more volume (steps of 0.02 in ln V), and the shape and atoms relaxed, in the same magnetic order, the pressure changes by +1.45 and −1.33 GPa, which is a bulk modulus of 69.4 GPa. Each 1% of volume changes a by 0.23% and c by 0.54%.", "The integral of the spin density's size, which is 0.23 μB per atom, changes by −3.60% when squeezed and by +3.16% when stretched, so d ln m/d ln V is 1.69."]}, "run_times": {"this_property": ["r²SCAN relaxation in a fixed cell, 7 runs (8 atoms, 484 k-points, spin-polarised): from 14 s (2 steps) to 40 s (3 steps) on 16 vCPUs, summing to 2.9 min."]}}